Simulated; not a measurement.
{"formula": "BaCoP2O7", "space_group": "P-1", "property": "surface energy and band edges", "of": {"face": "(0 1 0)", "termination": "O, with O at 0.76 Å and O at 0.94 Å beneath it as cut"}, "method": {"name": "r²SCAN+U (U = 2.3 eV on Co) on a slab, with HSE06 for the band edges that are marked so", "program": "dft", "known_error": "Magnets with a gap are untested, and on ten faces of other crystals ionisation energies were on average 0.8 eV too low in r²SCAN and 0.4 eV off in HSE06, and up to 1.7 and 1.1 too low. No slab in those tests had a U."}, "notes": ["The slab was started in the crystal's magnetic order, and no other was tried at the face.", "The moments are sizes, for each element's outermost atoms, however deep those lie. Each is within a sphere whose radius is about 0.4 of its atom's shortest bond, so a change in that bond at the face changes the value by that alone.", "The cut breaks 9.9 Ba–O (2.70 to 2.77 Å) bonds per nm², for the two new faces together.", "In the slab's middle, the orbitals that have a U started from the crystal's own filling. Near its faces they went on from a thinner slab's, which had started from that too. The free atoms were slightly shaken. The outer ions' other fillings weren't searched, and one may lie lower.", "The slab is bare and stoichiometric. A learned potential (PET-OMat) chose its cut and starting positions, from which r²SCAN+U relaxed it, with its middle held. A reconstruction may have been missed.", "The remaining notes are on the crystal's structure and ground state.", "In our tests on oxides, the gap in r²SCAN with a U missed measured ones by 0.5 eV on average, and was about as often too wide as too narrow.", "r²SCAN+U can choose the wrong magnetic order, or give one to a crystal that really has none."], "caution": "Some of these results are doubtful; see the notes after them.", "values": {"surface_energy_J_per_m2": 0.39, "ionisation_energy_eV": 6.95, "electron_affinity_eV": 3.1, "ionisation_energy_hse06_eV": 7.49, "electron_affinity_hse06_eV": 2.53, "gap_at_face_eV": 3.85, "tensile_surface_stress_averaged_over_directions_N_per_m": 1.0, "outer_atoms_move_out_from_slab_middle_A": {"O": -0.07}, "moment_within_spheres_of_topmost_atoms_μB": {"Co": 2.59}, "their_moment_within_spheres_in_the_crystal_μB": {"Co": 2.59}}, "structure": {"cell": {"a": 5.337, "b": 7.33, "c": 7.596, "alpha": 102.75, "beta": 91.89, "gamma": 94.03}, "sites": [["Ba", "2i", 0.2037, 0.2761, 0.4316], ["Co", "2i", 0.1975, 0.1157, 0.8958], ["P", "2i", 0.2912, 0.6884, 0.9008], ["P", "2i", 0.2995, 0.7682, 0.2869], ["O", "2i", 0.0722, 0.8867, 0.2999], ["O", "2i", 0.1048, 0.8438, 0.9105], ["O", "2i", 0.2123, 0.52, 0.7554], ["O", "2i", 0.2726, 0.6262, 0.0912], ["O", "2i", 0.2957, 0.6511, 0.4272], ["O", "2i", 0.4394, 0.2278, 0.1059], ["O", "2i", 0.4533, 0.1113, 0.7032]], "relaxed_in": "r²SCAN+U (U = 2.3 eV on Co)", "starting_structure": "a measured one from the Crystallography Open Database", "slab": {"atoms": 132, "thickness_A": 21.4, "surface_cell": {"a": 7.6, "b": 10.67, "gamma": 91.9}}}, "ground_state": {"method": "r²SCAN+U", "program": "dft", "energy_above_hull_meV_per_atom": 0, "magnetic_order": "antiferromagnetic"}, "notes_on_the_results": {"notes": ["In HSE06 the crystal and the slab may have their open shells in different states, so its band edges are less sure.", "Another cut of this face gives 0.4 J/m²."]}, "run_times": {"this_property": ["The learned potential PET-OMat, first guess at the structure, which DFT may not use (44 atoms): 12 s on 4 vCPUs (Intel Xeon).", "The learned potential PET-OMat, screening and relaxations of candidate slabs, 4 runs: from 3.5 min (at most 96 atoms, 1 face) to 15 min (at most 200 atoms, 9 faces) on 16 vCPUs, summing to 32 min.", "r²SCAN+U relaxation in a fixed cell, 11 runs (spin-polarised): from 2.2 min (44 atoms, 24 k-points, 6 steps) to 13 min (88 atoms, 6 k-points, cell with vacuum, 10 steps) on 16 vCPUs (AMD EPYC), summing to 75 min.", "r²SCAN+U single point, 15 runs (spin-polarised): from 27 s (44 atoms, 24 k-points) to 5.0 min (132 atoms, 9 k-points, cell with vacuum) on 16 vCPUs (AMD EPYC), summing to 29 min.", "r²SCAN+U single point with band energies, 6 runs (spin-polarised): from 15 s (44 atoms, 12 k-points, bands at 1 k-point) to 11 min (132 atoms, 6 k-points, bands at 17 k-points, cell with vacuum) on 16 vCPUs (AMD EPYC), summing to 38 min.", "HSE06 single point with band energies (44 atoms, 12 k-points, bands at 1 k-point, spin-polarised): 2.4 min on 16 vCPUs (AMD EPYC).", "HSE06 single point, 4 runs (88 atoms, spin-polarised, cell with vacuum): from 1.8 h (2 k-points) to 5.5 h (4 k-points) on 32 vCPUs (AMD EPYC), summing to 17 h.", "Together these used 594 vCPU-hours.", "These runs were for 4 cuts of its faces together."]}}